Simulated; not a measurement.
{"step": "CHNH* → CNH* + H*", "face": "TiN(100)", "about": "Part of a network of reactions for the thermal atomic layer deposition of TiN on itself. The slab was cut from the crystal at rev-vdW-DF2's lattice (a = 4.230 Å), and is 6.4 Å thick, with its lowest 50% of atoms held and N and Ti outermost. In rev-vdW-DF2 it had the lowest surface energy of 6 endings with the film's own formula, of 6 low-index faces that aren't polar, each in its smallest cell. In rev-vdW-DF2's tests of this slab with Cl, CO and an adatom, a finer k-mesh than the energies' moved an energy of adsorption by up to 0.03 eV (1.4%), a wider cell (where the site was the same) by 0.010 eV (0.5%), and more held layers by 0.12 eV (6.2%), where the percentages are of those energies' mean size. Its low work function can bring the program's warning of density in the vacuum, but 7.5 Å more vacuum moved the energies of NH₃, NH₂ and Br by under 0.001 eV (0.1% of their binding). Vibrations are taken on a rigid slab, so by the reduced mass the stretch of a bond to one of its N, other than H's, can be a quarter or more too low.", "method": "Plane-wave PAW DFT in our DFT code. rev-vdW-DF2 made the structures and vibrations, from starts that learned potentials proposed, and r²SCAN+rVV10, optB88-vdW and RPBE are single points on those structures. optB88-vdW is close kin to rev-vdW-DF2, so their agreement shows little, and RPBE has no dispersion, so it binds large fragments too weakly. A star marks what is adsorbed. Each fragment is alone in its cell on a clean face, where a film that grows is crowded and rough. Energies are electronic, with no zero-point energy unless they say so. The slab is Ti48N48, with its lowest 48 atoms held, in a cell of 1.07 nm² by 25 Å, with a dipole correction. Its k-mesh is 2×2 shifted for structures and 3×3 for energies, which are extrapolated from a Gaussian smearing of 0.2 eV. Each energy had a search for lower electronic states. rev-vdW-DF2's also tested for a magnet, and the other methods have spin only where it found one. Wavenumbers are with the slab held still, so by the reduced mass the stretch of a bond to one of its atoms is too low, by up to about half where that atom is much the lighter. Reactants and products are each at their lowest found, and apart, from runs that aren't among those timed here. Atoms count as bonded within 1.22 times the sum of their covalent radii plus 0.1 Å, and hollows of different stacking aren't told apart.", "search": "The learned potential PET-MAD began 18 scans and 40 guesses with the bonds half made, and refined the lowest, which it also tried at 24 other places. Another learned potential climbed from 32 copies of the lowest tops. DFT tried 2 of the lowest paths, and a lower one may exist. Moves between sites and conformers are taken to be faster than the step. One calculator jumped between all these structures, which is the likely cause of any warning on its trajectory's energy.", "known_errors": ["Against 15 barriers of small molecules on Ru, Rh, Ir and NiAl, derived from measurements (three are those of functionals that match molecular beams, one of them RPBE), the mean absolute error was 0.41 eV (46% of the mean size) in rev-vdW-DF2, 0.50 (55%) in r²SCAN+rVV10, 0.35 (39%) in optB88-vdW and 0.16 (18%) in RPBE. On average rev-vdW-DF2 put the 7 from the gas 0.56 eV (77%) too low, the 5 splittings on the surface 0.29 eV (31%) too low and the 3 recombinations 0.28 eV (22%) too high. In rev-vdW-DF2, 29 differences between them of over 0.2 eV (0.87 on average) were 58% off, and 86% had the right sign. So rev-vdW-DF2 missed our pass mark (0.2 eV and 25%, with differences under 50% off and 85% right in sign). RPBE met it. Trends between faces are barely tested. No measured case had a halogen, a precursor or a large ligand, or was on Mo or a silicide.", "A random 162 steps were searched again on PET-MAD alone, about three times as hard and from another seed. In rev-vdW-DF2 its top was over 0.1 eV lower (about 14% of a typical barrier) in 24, and that much higher in 11. Only 10 of the lower ones were converged saddles that lead to the products, and those were at most 0.5 eV lower.", "As a test of the program alone, VASP made r²SCAN+rVV10 single points on the same structures for 1099 steps of smaller fragments without spin. Its barriers differed from our DFT code's by a mean 0.004 eV (0.6% of their mean size), and by at most 0.03."], "outcome": "The top is a saddle that was converged on DFT's forces, with a negative curvature along its mode. DFT relaxations from its two sides gave the structures before and after it. Those could stop at 0.05 eV/Å, so either may be a shelf and no true minimum.", "top_above_the_reactants_eV": {"rev-vdW-DF2": 1.38, "r²SCAN+rVV10": 1.39, "optB88-vdW": 1.48, "RPBE": 1.62, "range": "0.24 eV, 16% of their mean size (0.10 eV without RPBE)"}, "reaction_energy_eV": {"rev-vdW-DF2": 1.18, "r²SCAN+rVV10": 1.14, "optB88-vdW": 1.23, "RPBE": 1.32, "range": "0.18 eV, 15% of their mean size (0.09 eV without RPBE)", "signs": "agree"}, "rates": {"about": "By transition-state theory, at kT/h over the highest in free energy of the top and the two sides, with no tunnelling, diffusion or count of equivalent paths. Where two fragments meet, a constant is per site, and is to be multiplied by both coverages. The adsorbate's atoms vibrate harmonically on a rigid slab, with imaginary modes and those under 50 cm⁻¹ raised to that, which understates the entropy of what is loosely bound.", "°C": [200, 300, 400], "forward": {"rev-vdW-DF2_zero_point_change_to_the_top_eV": -0.14, "rev-vdW-DF2_prefactor_over_the_top_at_300_°C_per_s": "3.6e+12", "log10_rate_constant_per_s": {"rev-vdW-DF2": [-0.8, 1.6, 3.2], "r²SCAN+rVV10": [-0.8, 1.5, 3.2], "optB88-vdW": [-1.7, 0.8, 2.6], "RPBE": [-3.3, -0.5, 1.5], "range": [2.5, 2.1, 1.7], "range_without_RPBE": [0.9, 0.8, 0.6]}}, "backward": {"rev-vdW-DF2_zero_point_change_to_the_top_eV": -0.03, "rev-vdW-DF2_prefactor_over_the_top_at_300_°C_per_s": "6.0e+12", "log10_rate_constant_per_s": {"rev-vdW-DF2": [10.8, 11.2, 11.5], "r²SCAN+rVV10": [10.4, 10.8, 11.1], "optB88-vdW": [10.4, 10.8, 11.2], "RPBE": [9.8, 10.3, 10.7], "range": [1.0, 0.9, 0.8], "range_without_RPBE": [0.4, 0.4, 0.4]}}}, "in_rev-vdW-DF2": {"apart": {"CHNH*": "C to 1 Ti; N to 1 Ti", "CNH*": "C to 1 N and 2 Ti; N to 1 Ti", "H*": "H to 1 Ti"}, "along_the_path": {"before": {"eV_against_the_top_on_the_structures_mesh": -1.03, "parting_C1–H2_Å": 1.11, "bonded": "C to 1 N and 1 Ti; N to 1 Ti"}, "top": {"eV_against_the_top_on_the_structures_mesh": 0.0, "parting_C1–H2_Å": 1.83, "bonded": "C to 1 N and 2 Ti; H to 1 Ti; N to 1 Ti"}, "after": {"eV_against_the_top_on_the_structures_mesh": -0.16, "parting_C1–H2_Å": 2.73, "bonded": "C to 1 N and 2 Ti; H to 1 Ti; N to 1 Ti"}}, "at_the_top": {"bonds_to_the_slab_Å": {"C1–N(s)": [1.41], "C1–Ti(s)": [2.13, 2.47], "H2–Ti(s)": [1.85], "N3–Ti(s)": [2.21]}, "own_bonds_Å": {"C1–N3": 1.34, "N3–H4": 1.02}, "bader_charge_e": -0.65, "bader_charges_e": {"C1": 0.53, "H2": -0.36, "N3": -1.16, "H4": 0.34}, "work_function_eV": {"clean": 3.17, "with_it": 3.62}, "d_band_centre_of_the_bonded_atoms_when_clean_eV": 0.79, "largest_move_of_a_slab_atom_Å": 0.18, "wavenumbers_cm-1": "606i 198 280 466 505 664 706 752 1179 1263 1310 3377", "structure_Å": "C1 0.00 0.00 1.20; H2 0.06 1.75 1.72; N3 0.78 -0.83 1.91; H4 0.31 -1.18 2.75; Ti(s) -1.70 -0.15 -0.08; Ti(s) 0.97 -1.92 -0.01; N(s) 0.52 0.26 -0.09; Ti(s) 0.08 2.42 0.00"}}, "run_times": ["a search for a fragment's poses with the learned potential PET-MAD (100 atoms): 163 s on 16 vCPUs (Intel Xeon).", "a search for a step's saddles with the learned potential PET-MAD (100 atoms): 589 s on 16 vCPUs (AMD EPYC).", "rev-vdW-DF2 search for a saddle and its ends in our DFT code, with the learned potential PET-MAD choosing the steps (100 atoms): 467 s on 16 vCPUs (AMD EPYC).", "rev-vdW-DF2 relaxation of a slab in our DFT code (96 atoms): 72 s on 16 vCPUs (Intel Xeon).", "rev-vdW-DF2 single point on a slab in our DFT code, with a search for lower electronic states, 3 runs (96 to 100 atoms): 53 to 619 s each on 16 vCPUs (AMD EPYC, Intel Xeon).", "r²SCAN+rVV10 single point on a slab in our DFT code, with a search for lower electronic states, 2 runs (96 to 100 atoms): 141 to 170 s each on 16 vCPUs (AMD EPYC).", "optB88-vdW single point on a slab in our DFT code, with a search for lower electronic states, 2 runs (96 to 100 atoms): 53 to 133 s each on 16 vCPUs (AMD EPYC, Intel Xeon).", "RPBE single point on a slab in our DFT code, with a search for lower electronic states, 2 runs (96 to 100 atoms): 52 to 125 s each on 16 vCPUs (AMD EPYC, Intel Xeon).", "searches for saddles and their ends with a learned potential, and not DFT (100 atoms): 23 s on one shared H100.", "rev-vdW-DF2 force constants of an adsorbate by finite differences in our DFT code (100 atoms): 856 s on 16 vCPUs (Intel Xeon)."]}